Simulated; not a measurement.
{"formula": "BAs", "space_group": "F-43m", "property": "the volume at which its energy is least, and the bulk modulus", "method": {"name": "AFQMC on the volume, starting from the crystal as relaxed in r²SCAN", "program": "Our DFT code; VASP 6.6.1", "by_quantity": ["bulk modulus: AFQMC, under hydrostatic pressure; in a supercell of 8 atoms, carried to the infinite crystal by the RPA", "volume: AFQMC; in a supercell of 8 atoms, carried to the infinite crystal by the RPA"], "in_general": "Auxiliary-field quantum Monte Carlo (AFQMC), without a constraint, in a supercell of up to 168 electrons, carried to the infinite crystal by Hartree–Fock and the random-phase approximation (RPA). It takes three volumes, without vibrations. For twelve simple crystals its volumes lay 0.9% above the measurements in Goldzak et al. (2022) on average, and r²SCAN's 1.2%. Its bulk moduli missed by 2% (at most 8%), and r²SCAN's by 3%. Our DFT code does the random walk, with harder atomic datasets than a ground state's, at their own cutoff. VASP gives Hartree–Fock and the RPA. Our own scripts choose the supercells, extrapolate in the basis and the k-mesh, and add the parts.", "caveats": ["Our DFT code calculated the energy by auxiliary-field quantum Monte Carlo (AFQMC) at 12.39, 13.69 and 15.13 Å³ per atom, in a supercell of 8 atoms at one k-point, with a basis made from PBEsol's orbitals. VASP carried it to the infinite crystal by the random-phase approximation (RPA) on Hartree–Fock orbitals.", "The errors are judged from the walk's noise, and from our tests on other crystals against measurements and in larger supercells.", "Correlation in the outer cores of Al and As is left out here, and in tests with the RPA that omission enlarged three compounds' volumes by 0.7 to 2.5%."]}, "notes": ["Our DFT code calculated the energy by auxiliary-field quantum Monte Carlo (AFQMC) at 12.39, 13.69 and 15.13 Å³ per atom, in a supercell of 8 atoms at one k-point, with a basis made from PBEsol's orbitals. VASP carried it to the infinite crystal by the random-phase approximation (RPA) on Hartree–Fock orbitals.", "The errors are judged from the walk's noise, and from our tests on other crystals against measurements and in larger supercells. The curve's shape is r²SCAN's: the volume takes only its slope from AFQMC, and the bulk modulus its curvature too."], "structure": {"cell": {"a": 4.784}, "sites": [["B", "4a", 0, 0, 0], ["As", "4c", 0.25, 0.25, 0.25]], "relaxed_in": "r²SCAN", "starting_structure": "a measured one from the Crystallography Open Database"}, "values": {"volume_by_AFQMC_in_Å³_per_atom": 13.64, "correction_by_AFQMC_to_the_volume_in_%": -0.4, "bulk_modulus_by_AFQMC_in_GPa": 145}, "notes_on_the_results": {"notes": ["Volume by AFQMC: 13.64 ± 0.15 Å³ per atom, with the atoms at rest, which is 0.4% smaller than r²SCAN's 13.69. That makes a = 4.778 ± 0.017 Å. The difference is no more than the error, so it doesn't settle which volume is the larger.", "Bulk modulus by AFQMC: 145 ± 10 GPa, at that volume. On the same path r²SCAN gives 140 GPa, at its own volume.", "From the smallest volume to the largest, AFQMC's energy changes by 0 meV per atom, and r²SCAN's by −8. Of AFQMC's, Hartree–Fock gives −48, the RPA's correlation 87 and the walk −39.", "Found in the same way, and set against r²SCAN's, the volume with Hartree–Fock alone is about 2% larger, and with the RPA on Hartree–Fock orbitals it is about 2% smaller."], "on_the_method": {"uncertainty_of_the_calculation": {"bulk modulus": "10 GPa", "volume": "0.15 Å³ per atom"}}}, "run_times": {"this_calculation": ["Our DFT code, PBEsol ground state (2 atoms, 150 k-points): 2 s on 4 vCPUs (Intel Xeon).", "Our DFT code, r²SCAN relaxation in a fixed cell, 3 runs (2 atoms, 11×11×11 k-mesh, 1 step): 5 to 7 s each on 4 vCPUs (Intel Xeon), summing to 18 s.", "Our DFT code, free-projection AFQMC energy with its PBEsol orbitals, 3 runs (8 atoms, 1 k-point, 32 correlated electrons, 104 orbitals): from 3.8 min (statistical error of 0.6 meV per atom) to 4.1 min (statistical error of 0.7 meV per atom) on 16 vCPUs (Intel Xeon), summing to 12 min."]}}